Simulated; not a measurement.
{"kind": "a ferroelectric domain wall's energy and its barrier to moving", "material": "HfO₂", "phase": "the polar orthorhombic phase (Pca2₁), with its long axis a, its polar and spacer layers of oxygen stacked along b, and its polar axis c. Its non-polar parent is taken as the cubic fluorite", "condition": "a bulk crystal strained across its polar axis, by 0% along a and +3% along b, with c relaxed, as in a film", "wall": "180° wall on (010), with the tetragonal pattern kept and the polar layers in register", "domains": "B is A under the operation (−a,b,−c) about a cation's site of the cubic fluorite. The tetragonal pattern is the oxygen columns' alternating shift along a.", "route": "As the wall moves, each oxygen stays within its own tetrahedron of cations.", "method": "Plane-wave PAW DFT at 0 K, with no applied field and no zero-point energy, in our DFT code, whose builds are named with the runs below. The main method is r²SCAN+rVV10, on whose forces the structures were relaxed. The periodic cell has 132 sites and two walls, and is 57 Å long. Its first two vectors are the single domain's, and its third was free, under that domain's own stress, so that the energies are enthalpies. The two domains were joined at a plane and relaxed, from 1 start. The learned potential PET-MAD then relaxed 15 shaken or shifted copies of one wall, and DFT tried 2 of the other forms that it found. Each of the three relaxing functionals later began again from HfO₂'s form at a biaxial strain of +2%, whose domains have slid past each other along y. Where that ended lower, with a slide at the wall of 0.4 Å in r²SCAN+rVV10 and 0.4 Å in PBEsol, that form, and a band that began from HfO₂'s, replace the first ones. The step is a climbing elastic band of 9 images, on which one wall moves by 5.17 Å to its next like place, everywhere at once. PET-MAD relaxed 4 starting paths, and DFT 1 of them, with steps that the potential proposed. For those starts and steps, a rough term for long-range electric fields was added to the potential. All that was done again in r²SCAN and PBEsol, each from its own relaxed crystal. The values in LDA and HSE06 are single points on the main method's structures, stretched to each one's own lattice, which tend to agree better than separate relaxations would. At this wall the LDA can favour the form halfway through a step, where it usually has no point. So its barriers, which count from a band's ends, can lie far under its highest climbs, as they did by 21 to 69% in three alloys that are rich in Zr. Our DFT code's energies are on a 4×4×1 k-mesh through Γ, where the relaxations had it shifted, at a cutoff of 540 eV (510 in HSE06). Its search for lower electronic states was on for each of those points, which were closed shells, without spin. A real wall moves far more easily, by small nuclei and with the help of heat.", "numerical_checks": "In a few early wurtzites and PbTiO₃, VASP's wall energies and barriers on the same structures lay within 3% of these. In 19 walls a search three times as wide changed no energy by over 0.1%, and lowered no barrier by over 3.4 mJ/m² (7%). In short cells of 17 wurtzites and PbTiO₃ the RPA's wall energies lay 3 to 14% over r²SCAN's, and its barriers within 9%. In AgI, CuI and CuBr its energies were 25 to 290% higher, and its barriers up to 41%. In nine fluorites its energies lay within 3%, but for the Pbca wall's, which were about 10 mJ/m² (35 to 71%) lower, and its barriers were up to 54% higher. In longer cells GaN's values moved by under 1%, and the energy and barrier of PbTiO₃'s 90° wall by 1.5 and 11%.", "series": ["The 180° wall on (010), with the tetragonal pattern kept and the polar layers in register, moving so that each oxygen stays within its own tetrahedron of cations, in bulk HfO₂ that is strained across its polar axis, changing the strain along b"], "lab_check": "No measured wall energy, barrier or binding energy was found for HfO₂ or ZrO₂, so these values are unchecked. Of the first twelve 180° walls calculated in Hf₀.₅Zr₀.₅O₂, the main method's lowest is the one that is locally Pbca, which is the one that has been imaged (PMC8814215). That is a weak test, since earlier calculations agree. A preprint's line scans find more La at two of HfO₂'s walls than in the domains (arXiv:2603.15041), and our mark, set beforehand, was that La paired with a vacancy binds by over 0.05 eV at more than half of the walls. It does so at four of the six that were calculated, one of them by only 0.07 eV, and the other two give no binding, since the vacancy hops. That too is weak, as it tests only a sign, and our rule for telling a hop was settled after those runs.", "doubts": ["Some of these results are doubtful; see the notes after them."], "wall_energy_mJ_per_m2": {"r²SCAN+rVV10": 324.1, "r²SCAN": 274.5, "PBEsol": 293.5, "LDA": 362.9, "HSE06": 256.6}, "barrier_to_one_step_mJ_per_m2": {"r²SCAN": 141.1, "PBEsol": 120.2, "HSE06": 138.7}, "frame": "The wall lies in the xy plane, with the domain A above it and B below, and a step moves it upwards, so that B grows. From the non-polar parent, A's cations are shifted against its anions towards +x, and B's towards −x, and at a 90° wall both towards +z as well. A row is a line of atoms along x.", "in_r²SCAN+rVV10": {"single_domain": {"lattice_Å": {"a": 5.231, "b": 5.168, "c": 4.995}, "tensile_stress_GPa": {"a": 3.2, "b": 11.3, "c": 0.0}, "change_of_polarisation_as_the_wall_passes_by_Berry_phases_µC_per_cm2": 99.9}, "expansion_across_the_wall_pm": 15, "offset_of_A's_cation_lattice_from_B's_along_x_and_y_pm": [-15, 40], "rows_across_the_wall": {"columns": "element, height above the wall (Å), shift along x (Å) from the middle of its four cations in the cubic parent", "rows": ["O -7.8 0.544", "O -7.8 0.546", "O -5.2 0.007", "O -5.2 0.011", "O -2.6 0.459", "O -2.6 0.501", "O 0.0 0.000", "O 0.0 0.000", "O 2.6 -0.458", "O 2.6 -0.501", "O 5.2 -0.007", "O 5.2 -0.011", "O 7.8 -0.544", "O 7.8 -0.546"]}, "bonds_and_charges": {"about": "An ion's neighbours are the counter-ions within 1.27 times the mean of its three shortest bonds.", "in_a_domain": {"O": {"least_and_most_Bader_charge": [-1.38, -1.36]}, "Hf": {"ions_by_number_of_neighbours": {"7": 4}, "shortest_mean_longest_bond_Å": [2.054, 2.157, 2.253], "least_and_most_Bader_charge": [2.74, 2.74]}}, "within_2.9_Å_of_the_wall": {"O": {"least_and_most_Bader_charge": [-1.37, -1.35]}, "Hf": {"ions_by_number_of_neighbours": {"6": 2, "7": 2}, "shortest_mean_longest_bond_Å": [2.017, 2.137, 2.347], "least_and_most_Bader_charge": [2.72, 2.74]}}, "the_same_at_the_top_of_the_step": {"O": {"least_and_most_Bader_charge": [-1.39, -1.35]}, "Hf": {"ions_by_number_of_neighbours": {"7": 4}, "shortest_mean_longest_bond_Å": [2.04, 2.184, 2.444], "least_and_most_Bader_charge": [2.74, 2.74]}}}, "step": {"wall's_area_in_the_cell_Å2": 26.1, "images'_energies_meV": [0, 14, 53, 166, 202, 192, 202, 169, 57, 14, 0], "share_of_the_step's_dipole_by_formal_charges": [0.0, 0.03, 0.08, 0.24, 0.49, 0.49, 0.52, 0.75, 0.91, 0.96, 1.0], "furthest_move": "O, by 1.38 Å", "order": "The cell's 2 moving rows go together."}}, "in_r²SCAN": {"lattice_Å": {"a": 5.246, "b": 5.181, "c": 5.011}, "tensile_stress_GPa": {"a": 3.0, "b": 11.2, "c": 0.0}, "change_of_polarisation_as_the_wall_passes_by_Berry_phases_µC_per_cm2": 95.7}, "in_PBEsol": {"lattice_Å": {"a": 5.228, "b": 5.168, "c": 4.992}, "tensile_stress_GPa": {"a": 3.0, "b": 10.7, "c": 0.0}, "change_of_polarisation_as_the_wall_passes_by_Berry_phases_µC_per_cm2": 100.6}, "band_edges": {"about": "On the k-mesh, with the potentials lined up in the middles of the domains.", "r²SCAN+rVV10": {"gap_of_a_single_domain_eV": 4.903, "gap_of_the_cell_with_walls_eV": 4.857, "shifts_of_its_valence_and_conduction_edges_eV": [0.05, 0.0]}, "HSE06": {"gap_of_a_single_domain_eV": 6.044, "gap_of_the_cell_with_walls_eV": 5.989, "shifts_of_its_valence_and_conduction_edges_eV": [0.05, 0.0]}}, "structure_in_r²SCAN+rVV10": {"about": "The atoms within 5.5 Å of the plane where the domains were joined, in Å.", "cell": [[4.995, 0.0, 0.0], [0.0, 5.231, 0.0], [0.0, 0.795, 57.157]], "atoms": ["O 1.333 1.022 -5.418", "O 3.836 1.236 -5.404", "O 1.337 3.627 -5.069", "O 3.841 3.850 -5.050", "Hf 0.084 2.288 -3.991", "Hf 2.568 -0.021 -4.048", "O 1.822 1.665 -2.955", "O 4.302 0.532 -2.978", "O 1.848 4.253 -2.383", "O 4.361 3.084 -2.260", "Hf 0.200 -0.304 -1.374", "Hf 2.565 2.589 -1.212", "O 1.324 1.019 -0.283", "O 3.685 1.632 0.297", "O 1.273 3.619 0.071", "O 3.735 4.264 -0.057", "Hf -0.187 2.956 1.388", "Hf 2.443 0.063 1.226", "O 0.707 2.120 2.992", "O 3.187 0.987 2.969", "O 0.648 4.799 2.274", "O 3.161 3.631 2.397", "Hf -0.071 0.363 4.005", "Hf 2.440 2.673 4.062", "O 1.172 1.416 5.417", "O 3.674 1.630 5.432", "O 1.167 4.033 5.064", "O 3.671 4.256 5.083"]}, "notes_on_the_results": {"doubts": ["A slid wall can step more cheaply by first undoing its slide. "]}, "run_times": ["r²SCAN+rVV10 relaxation of the unit cell in our DFT code, with starts or steps proposed by the learned potential PET-MAD, and its Berry phases, 3 runs (12 atoms): 73 to 108 s each on 8 vCPUs (AMD EPYC).", "r²SCAN+rVV10 relaxations and elastic bands of a clean wall in our DFT code, with starts or steps proposed by the learned potential PET-MAD and a rough term for long-range fields, 2 runs (132 atoms): 5,934 to 7,406 s each on 16 vCPUs (AMD EPYC, Intel Xeon).", "r²SCAN+rVV10 relaxation of a clean wall in our DFT code, with starts or steps proposed by the learned potential PET-MAD, 2 runs (132 atoms): 100 to 290 s each on 16 vCPUs (AMD EPYC).", "r²SCAN+rVV10 elastic band of a clean wall in our DFT code, with starts or steps proposed by the learned potential PET-MAD and a rough term for long-range fields (132 atoms): 2,118 s on 16 vCPUs (AMD EPYC).", "r²SCAN+rVV10 single points in our DFT code, with a search for lower electronic states (132 atoms): 892 s on 16 vCPUs (AMD EPYC).", "LDA relaxation of the unit cell in our DFT code, with starts or steps proposed by the learned potential PET-MAD, and its Berry phases, 2 runs (12 atoms): 55 to 109 s each on 8 vCPUs (AMD EPYC, Intel Xeon).", "LDA single points in our DFT code, with a search for lower electronic states (132 atoms): 299 s on 16 vCPUs (AMD EPYC).", "HSE06 relaxation of the unit cell in our DFT code, with starts or steps proposed by the learned potential PET-MAD, 2 runs (12 atoms): 63 to 84 s each on 8 vCPUs (AMD EPYC, Intel Xeon).", "HSE06 single points in our DFT code, with a search for lower electronic states (132 atoms): 164 s on one H100.", "r²SCAN relaxation of the unit cell in our DFT code, with starts or steps proposed by the learned potential PET-MAD, and its Berry phases, 3 runs (12 atoms): 61 to 75 s each on 8 vCPUs (AMD EPYC).", "r²SCAN relaxations and elastic bands of a clean wall in our DFT code, with starts or steps proposed by the learned potential PET-MAD and a rough term for long-range fields, 2 runs (132 atoms): 3,792 to 7,240 s each on 16 vCPUs (AMD EPYC).", "r²SCAN relaxation of a clean wall in our DFT code, with starts or steps proposed by the learned potential PET-MAD (132 atoms): 262 s on 16 vCPUs (AMD EPYC).", "r²SCAN single points in our DFT code, with a search for lower electronic states (132 atoms): 1,189 s on 16 vCPUs (Intel Xeon).", "PBEsol relaxation of the unit cell in our DFT code, with starts or steps proposed by the learned potential PET-MAD, and its Berry phases, 3 runs (12 atoms): 63 to 92 s each on 8 vCPUs (AMD EPYC).", "PBEsol relaxations and elastic bands of a clean wall in our DFT code, with starts or steps proposed by the learned potential PET-MAD and a rough term for long-range fields, 2 runs (132 atoms): 3,342 to 6,021 s each on 16 vCPUs (AMD EPYC).", "PBEsol relaxation of a clean wall in our DFT code, with starts or steps proposed by the learned potential PET-MAD, 2 runs (132 atoms): 94 to 258 s each on 16 vCPUs (AMD EPYC).", "PBEsol elastic band of a clean wall in our DFT code, with starts or steps proposed by the learned potential PET-MAD and a rough term for long-range fields (132 atoms): 1,769 s on 16 vCPUs (AMD EPYC).", "PBEsol single points in our DFT code, with a search for lower electronic states (132 atoms): 185 s on 16 vCPUs (AMD EPYC)."]}